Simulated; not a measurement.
{"property": "hyperfine couplings of a paramagnetic defect, as ESR and ENDOR would see them", "host": "β-Si₃N₄", "formula": "Si3N4", "defect": "an interstitial C", "symbol": "C_i", "charge": 1, "spin_S": "1/2", "method": "Every coupling is calculated by DFT, and not measured, in the plane-wave PAW program VASP 6.6.1 (a patched build), with the tensors as in Szász, Hornos, Marsman and Gali (Phys. Rev. B 88, 075202). Each is under its method's name: the screened hybrid HSE06; DD-PBE0, an unscreened hybrid with a share of 1/ε∞ = 0.248 of exact exchange (with ε∞ from r²SCAN in our DFT code); the meta-GGA r²SCAN; or the GGA PBEsol. With less exact exchange a trapped carrier tends to spread further. The cell has 168 sites, on r²SCAN's lattice from our DFT code, with the Γ point alone, a cutoff of 400 eV and the PAW files C, N and Si_GW. The starting structure and the spin came from an earlier search over sites, shapes and spins, in r²SCAN and HSE06 in our DFT code. HSE06 relaxed it at that spin, aiming at forces under 0.05 eV/Å. Each method was then made self-consistent at that one structure and spin, from HSE06's orbitals. The contact term includes VASP's perturbative term for the core's polarisation at C and N, which VASP finds with a GGA's potential in every method. It leaves out the frozen core's polarisation at Si. The calculation is scalar-relativistic, with no spin–orbit coupling, and so has no g shift and no orbital term. It has no vibrations either. Nuclear spins, moments and abundances are from EasySpin's table, after Stone (IAEA INDC(NDS)-0658 and 0650).", "lab_check": "For nuclei other than transition-metal guests' own, the method passed its check against 73 measured couplings of 45 centres: HSE06's median error in a coupling's size was 7%, with 65 within 30%. DD-PBE0's was 7%, r²SCAN's 10% and PBEsol's 19%. HSE06's median error in 16 measured quadrupole couplings' sizes was 8%, and 58 of 71 centres had the point group of their source's model. Signs weren't checked, and many of the measured values were read from abstracts or from others' tables. Another 8 measured centres have no finished calculation.", "known_error": "In tests in HSE06 on a few centres, the largest coupling of the atom with the most spin changed by up to 7% in a cell twice as large (5 centres, in SiC, AlN, Si₃N₄ and HfO₂), by up to 3% with a higher cutoff and finer grids (9 centres), and by under 1% when relaxed further (10). In the first two of those tests, weaker couplings changed by up to 11% and 6%. All of those were at the Γ point. For five more centres in smaller cells of InGaZnO₄, In₂O₃ and ZnO, three of them at a mean-value point, the higher cutoff and finer grids changed none by over 4%. In narrower gaps the spin reaches further, and the errors are larger: for Se⁺ in Si, in PBEsol, 512 sites on a mesh changed the nearest Si's coupling by about 20%, and a weaker one by over a factor of two. Each PAW file was tested on a few small radicals or free ions, against all-electron X2C in PySCF in the same functional, with the coupling's operator by our own code. Each isotope below has VASP's error in a for the worst test with s-like spin, and for the worst with pure p or d spin, whose a comes from polarisation alone, where there was such a test. Those errors are percentages of the all-electron HSE06 value, and a positive one lies on the side away from zero. With p or d spin, much of r²SCAN's and PBEsol's difference from HSE06 in a is this error in the core's treatment, so b and the atoms' spins compare the functionals more fairly. The field gradients weren't tested in that way. Quadrupole couplings of B, Zn, Ga, Ge and In may be somewhat off. Searching 47 defects again, with three times the random moves, found a state that was over 0.1 eV lower at 5 of their 154 stable charges (3%), all in oxides.", "definitions": "Couplings are for H = S·A·I, with the state's whole spin S, and include the sign of the isotope's magnetic moment. The isotropic part a is the contact term. The axial part b is half of the dipolar principal value of largest size, so an axial tensor has a + 2b along its axis and a − b across it. At g = 2, 28.0 MHz splits a line by 1 mT. Vzz is the electric field gradient's principal value of largest size, and η is |Vxx − Vyy|/|Vzz|. In the methods other than HSE06, b and Vzz are from the principal values whose axes lie nearest to HSE06's. An atom's spin is the net spin, in electrons, of all the space that is nearer to it than to any other atom, so a vacancy's is shared among its neighbours. The parts by angular momentum are those within its PAW sphere, which misses much of a diffuse orbital and can take in some of a neighbour's. Places are in Å from the defect's middle. They and the axes are in the Cartesian frame of the primitive cell below. A small v is a vacancy.", "structure_in_HSE06": {"in_words": "One C lies between the sites, with 2 N at 1.36 to 1.50 Å and 1 Si at 1.82 Å. Of the host's other atoms, these have drawn apart: Si–N from 1.73 to 2.59 Å.", "atoms_as_element_x_y_z_spin": ["C 0.00 0.00 0.00 0.67", "N 0.93 0.32 0.95 0.05", "N 0.32 0.13 -1.46 0.03", "Si -1.45 -0.70 0.85 0.01", "Si -1.36 -0.65 -1.88 0.00", "Si 0.75 2.03 1.08 0.02"]}, "spin_on_all_atoms_by_element": {"HSE06": {"C": 0.67, "N": 0.21, "Si": 0.12}, "DD-PBE0": {"C": 0.67, "N": 0.21, "Si": 0.12}, "r²SCAN": {"C": 0.68, "N": 0.21, "Si": 0.11}, "PBEsol": {"C": 0.6, "N": 0.26, "Si": 0.14}}, "isotopes": {"¹³C": {"I": "1/2", "γ/2π_MHz/T": 10.708, "natural_abundance_percent": 1.07, "tests_on_radicals": {"with s-like spin": {"all_electron_a_in_HSE06_MHz": 288, "VASP's_error_percent": {"HSE06": 1, "r²SCAN": 9, "PBEsol": 5}}, "with pure p spin": {"all_electron_a_in_HSE06_MHz": 83.2, "VASP's_error_percent": {"HSE06": 5, "r²SCAN": 40, "PBEsol": 19}}, "VASP's_error_in_b_in_HSE06_percent": 3}}, "²⁹Si": {"I": "1/2", "γ/2π_MHz/T": -8.465, "natural_abundance_percent": 4.6832, "tests_on_radicals": {"with s-like spin": {"all_electron_a_in_HSE06_MHz": -416, "VASP's_error_percent": {"HSE06": 1, "r²SCAN": -5, "PBEsol": 2}}, "with pure p spin": {"all_electron_a_in_HSE06_MHz": -145, "VASP's_error_percent": {"HSE06": 3, "r²SCAN": -15, "PBEsol": 8}}, "VASP's_error_in_b_in_HSE06_percent": -1}}, "¹⁴N": {"I": "1", "γ/2π_MHz/T": 3.078, "Q_barn": 0.02044, "natural_abundance_percent": 99.632, "tests_on_radicals": {"with s-like spin": {"all_electron_a_in_HSE06_MHz": 127, "VASP's_error_percent": {"HSE06": 2, "r²SCAN": 13, "PBEsol": 5}}, "with pure p spin": {"all_electron_a_in_HSE06_MHz": 26.2, "VASP's_error_percent": {"HSE06": 6, "r²SCAN": 67, "PBEsol": 22}}, "VASP's_error_in_b_in_HSE06_percent": 3}}}, "about_the_shells": "No symmetry was imposed on the runs. The approximate point group has those of the crystal's operations that keep the nearby atoms within 0.07 Å (0.2 Å in a flexible network, if its bonds match), and the main spins and their couplings within 15%, in HSE06 or on a mesh if one was run. Spins and tensors are averaged over it, since the supercell and its k-point often have less symmetry than the defect. Where they split like nuclei by more than that, the group found is too low. A shell is the nuclei of one element that lie about as far from the defect's middle and whose principal values match within about 5% of the largest, by symmetry or by chance. Its values are their mean, and its place, neighbours and axis are those of one of them. Only the defect's own atoms, those with the most spin and the most strongly coupled are given, and none that lies nearly as close to the defect's image in the next cell. The values are for one frozen structure, whose spin can be gathered on fewer atoms than ESR finds. A real centre that hops or tunnels between like distortions shows their average, and one on another of the host's sites may differ.", "approximate_point_group": "C1", "shells": [{"nucleus": "¹³C", "count": 1, "role": "the defect's own and the one with the most spin in HSE06", "place_Å": "0.00 0.00 0.00", "neighbours": "2 N at 1.36 to 1.50 Å and 1 Si at 1.82 Å", "spin_on_each_atom": {"HSE06": 0.671, "DD-PBE0": 0.672, "r²SCAN": 0.675, "PBEsol": 0.602}, "spin_in_its_sphere_in_HSE06": {"s": 0.027, "p": 0.377}, "isotropic_a_MHz": {"HSE06": 99.6, "DD-PBE0": 99.1, "r²SCAN": 157, "PBEsol": 66.6}, "core's_part_of_a_in_HSE06_MHz": -83.0, "axial_b_MHz": {"HSE06": 71.4, "DD-PBE0": 71.5, "r²SCAN": 74.8, "PBEsol": 63.9}, "principal_values_in_HSE06_MHz": [242, 28.9, 27.6], "axis_of_b_in_HSE06": "-0.39 0.92 0.03"}, {"nucleus": "²⁹Si", "count": 1, "place_Å": "2.09 -0.94 1.09", "from_the_nearest_atom_with_the_most_spin_Å": 2.54, "neighbours": "4 N at 1.70 to 1.73 Å", "spin_on_each_atom": {"HSE06": 0.023, "DD-PBE0": 0.023, "r²SCAN": 0.023, "PBEsol": 0.024}, "spin_in_its_sphere_in_HSE06": {"s": 0.009, "p": 0.014, "d": 0.004}, "isotropic_a_MHz": {"HSE06": -81.4, "DD-PBE0": -81.6, "r²SCAN": -85.2, "PBEsol": -82.2}, "axial_b_MHz": {"HSE06": -5.47, "DD-PBE0": -5.48, "r²SCAN": -5.4, "PBEsol": -5.31}, "principal_values_in_HSE06_MHz": [-92.4, -76.3, -75.7], "axis_of_b_in_HSE06": "0.73 -0.69 0.04"}, {"nucleus": "²⁹Si", "count": 1, "place_Å": "0.75 2.03 1.08", "from_the_nearest_atom_with_the_most_spin_Å": 2.42, "neighbours": "4 N at 1.70 to 1.74 Å", "spin_on_each_atom": {"HSE06": 0.024, "DD-PBE0": 0.024, "r²SCAN": 0.023, "PBEsol": 0.026}, "spin_in_its_sphere_in_HSE06": {"s": 0.007, "p": 0.008, "d": 0.007}, "isotropic_a_MHz": {"HSE06": -62.7, "DD-PBE0": -62.9, "r²SCAN": -65.5, "PBEsol": -63.8}, "axial_b_MHz": {"HSE06": -3.62, "DD-PBE0": -3.63, "r²SCAN": -3.62, "PBEsol": -3.49}, "principal_values_in_HSE06_MHz": [-70.0, -59.2, -59.0], "axis_of_b_in_HSE06": "-0.14 0.97 -0.20"}, {"nucleus": "²⁹Si", "count": 1, "place_Å": "1.87 -0.94 -1.79", "from_the_nearest_atom_with_the_most_spin_Å": 2.76, "neighbours": "4 N at 1.71 to 1.91 Å", "spin_on_each_atom": {"HSE06": 0.022, "DD-PBE0": 0.022, "r²SCAN": 0.023, "PBEsol": 0.024}, "spin_in_its_sphere_in_HSE06": {"s": 0.006, "p": 0.01, "d": 0.002}, "isotropic_a_MHz": {"HSE06": -55.9, "DD-PBE0": -55.9, "r²SCAN": -61.1, "PBEsol": -61.3}, "axial_b_MHz": {"HSE06": -3.89, "DD-PBE0": -3.9, "r²SCAN": -3.98, "PBEsol": -3.95}, "principal_values_in_HSE06_MHz": [-63.7, -52.3, -51.7], "axis_of_b_in_HSE06": "0.90 -0.42 -0.09"}, {"nucleus": "²⁹Si", "count": 1, "place_Å": "0.63 1.96 -1.81", "from_the_nearest_atom_with_the_most_spin_Å": 2.74, "neighbours": "4 N at 1.71 to 1.89 Å", "spin_on_each_atom": {"HSE06": 0.021, "DD-PBE0": 0.021, "r²SCAN": 0.021, "PBEsol": 0.023}, "spin_in_its_sphere_in_HSE06": {"s": 0.006, "p": 0.007, "d": 0.003}, "isotropic_a_MHz": {"HSE06": -52.2, "DD-PBE0": -52.2, "r²SCAN": -56.5, "PBEsol": -57.5}, "axial_b_MHz": {"HSE06": -2.73, "DD-PBE0": -2.74, "r²SCAN": -2.82, "PBEsol": -2.67}, "principal_values_in_HSE06_MHz": [-57.6, -49.7, -49.2], "axis_of_b_in_HSE06": "0.11 0.99 0.03"}, {"nucleus": "²⁹Si", "count": 1, "place_Å": "-1.45 -0.70 0.85", "from_the_nearest_atom_with_the_most_spin_Å": 1.82, "neighbours": "3 N at 1.71 to 1.74 Å and 1 C at 1.82 Å", "spin_on_each_atom": {"HSE06": 0.01, "DD-PBE0": 0.01, "r²SCAN": 0.005, "PBEsol": 0.014}, "spin_in_its_sphere_in_HSE06": {"s": -0.005, "p": -0.008, "d": 0.007}, "isotropic_a_MHz": {"HSE06": 42.8, "DD-PBE0": 42.7, "r²SCAN": 46.5, "PBEsol": 31.0}, "axial_b_MHz": {"HSE06": 2.4, "DD-PBE0": 2.39, "r²SCAN": 2.68, "PBEsol": 1.81}, "principal_values_in_HSE06_MHz": [47.6, 42.0, 38.7], "axis_of_b_in_HSE06": "0.93 0.33 -0.16"}, {"nucleus": "¹⁴N", "count": 1, "place_Å": "-1.03 -2.35 1.04", "from_the_nearest_atom_with_the_most_spin_Å": 2.77, "neighbours": "3 Si at 1.71 to 1.73 Å", "spin_on_each_atom": {"HSE06": 0.022, "DD-PBE0": 0.022, "r²SCAN": 0.023, "PBEsol": 0.026}, "spin_in_its_sphere_in_HSE06": {"s": 0.002, "p": 0.014}, "isotropic_a_MHz": {"HSE06": 6.15, "DD-PBE0": 6.15, "r²SCAN": 6.5, "PBEsol": 5.71}, "core's_part_of_a_in_HSE06_MHz": -0.99, "axial_b_MHz": {"HSE06": 1.24, "DD-PBE0": 1.24, "r²SCAN": 1.33, "PBEsol": 1.33}, "principal_values_in_HSE06_MHz": [8.64, 4.94, 4.88], "axis_of_b_in_HSE06": "0.68 0.66 -0.33", "quadrupole_coupling_eQVzz/h_MHz": {"HSE06": -2.1, "DD-PBE0": -2.1, "r²SCAN": -2.01, "PBEsol": -1.91}, "η_in_HSE06": 0.18}, {"nucleus": "¹⁴N", "count": 1, "place_Å": "0.93 0.32 0.95", "from_the_nearest_atom_with_the_most_spin_Å": 1.36, "neighbours": "1 C at 1.36 Å and 2 Si at 1.72 Å", "spin_on_each_atom": {"HSE06": 0.053, "DD-PBE0": 0.053, "r²SCAN": 0.051, "PBEsol": 0.061}, "spin_in_its_sphere_in_HSE06": {"s": -0.001, "p": 0.024}, "isotropic_a_MHz": {"HSE06": -3.05, "DD-PBE0": -3.08, "r²SCAN": 1.05, "PBEsol": -2.54}, "core's_part_of_a_in_HSE06_MHz": -2.16, "axial_b_MHz": {"HSE06": 3.7, "DD-PBE0": 3.69, "r²SCAN": 3.62, "PBEsol": 3.73}, "principal_values_in_HSE06_MHz": [-7.28, -6.22, 4.36], "axis_of_b_in_HSE06": "-0.50 0.87 -0.04", "quadrupole_coupling_eQVzz/h_MHz": {"HSE06": -3.56, "DD-PBE0": -3.57, "r²SCAN": -3.5, "PBEsol": -3.32}, "η_in_HSE06": 0.33}], "agreement_between_methods": {"about": "Each is against HSE06. The overlap is 1 − Σ|s − s′|/Σ(|s| + |s′|) over all atoms, and is 1 where their spins are the same. The counts and the mean are over the shells above that have a principal value of 5 MHz or more in HSE06, and the mean is of the changes' sizes, in the principal value whose axis lies nearest to that of HSE06's largest. DD-PBE0 has nearly HSE06's share of exact exchange in this host, so their agreement is little test.", "DD-PBE0": {"overlap_of_the_atoms'_spins": 1.0, "shells_with_the_same_sign_of_a": "8 of 8", "same_strongest_shell": true, "mean_change_in_the_largest_principal_value_percent": 0}, "r²SCAN": {"overlap_of_the_atoms'_spins": 0.99, "shells_with_the_same_sign_of_a": "7 of 8", "same_strongest_shell": true, "mean_change_in_the_largest_principal_value_percent": 15}, "PBEsol": {"overlap_of_the_atoms'_spins": 0.93, "shells_with_the_same_sign_of_a": "8 of 8", "same_strongest_shell": true, "mean_change_in_the_largest_principal_value_percent": 9}}, "host_crystal": {"space_group": "P6_3/m", "primitive_cell_Å": ["0.0000 0.0000 -2.9061", "3.8027 -6.5865 0.0000", "-7.6055 0.0000 0.0000"], "supercell_matrix": [[0, 2, 1], [0, 1, -1], [-4, -1, 0]], "nearest_image_Å": 13.2}, "run_times": ["a rough start in PBEsol or PBEsol+U, an HSE06 relaxation, and the couplings in HSE06 and then in the three other methods, in VASP (169 atoms): 4,770 s on 16 vCPUs (AMD EPYC)."]}